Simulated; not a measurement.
{"formula": "Sr2La2CuMnO8", "space_group": "P4/mmm", "property": "band gap", "method": {"name": "HSE06, without phonons or spin–orbit coupling", "program": "dft", "known_error": "In our tests HSE06 left no gap in two magnets that are measured to have one of about 1 eV or more."}, "notes": ["The calculation keeps the crystal's symmetry, so it could miss a gap that needs orbitals or charges to order, or atoms to pair.", "The remaining notes are on the crystal's structure and ground state.", "r²SCAN binds monovalent Cu in oxides too weakly against divalent Cu and the metal, by about 0.1 eV for each Cu atom in our test against measurement. So it makes Cu₂O unstable against CuO and Cu, though the real one is stable.", "r²SCAN+U can choose the wrong magnetic order, or give one to a crystal that really has none."], "caution": "The crystal's structure or ground state is in some doubt; see the notes after the results.", "values": {"band_gap_eV": 0.0, "sizes_of_the_largest_moments_within_atomic_spheres_μB": {"Mn": 3.11, "Cu": 0.86, "O": 0.13}}, "structure": {"cell": {"a": 3.861, "c": 12.412}, "sites": [["Sr", "2g", 0, 0, 0.3623], ["La", "2h", 0.5, 0.5, 0.1429], ["Cu", "1a", 0, 0, 0], ["Mn", "1d", 0.5, 0.5, 0.5], ["O", "2e", 0, 0.5, 0.5], ["O", "2f", 0, 0.5, 0], ["O", "2g", 0, 0, 0.1664], ["O", "2h", 0.5, 0.5, 0.3318]], "relaxed_in": "r²SCAN+U (U = 1.7 eV on Mn)", "starting_structure": "a calculated one from the Alexandria database"}, "ground_state": {"method": "r²SCAN+U", "program": "dft", "energy_above_hull_meV_per_atom": 42, "band_gap_eV": 0.0, "magnetic_order": "antiferromagnetic"}, "notes_on_the_results": {"notes": ["The remaining notes are on the crystal's structure and ground state.", "In its magnetic order, a distortion strains the crystal by up to 0.5%, which is averaged out in the structure that is given.", "The crystal comes out as a metal with its U, which suits insulators: a U favours moments, and an order of charges or orbitals that would open a gap can be missed."]}, "run_times": {"this_property": ["HSE06 single point with band energies, 2 runs (56 atoms, 15 k-points, bands at 3 k-points, spin-polarised): 1.8 to 2.6 min each on 32 vCPUs (AMD EPYC).", "PBEsol+U single point, 6 runs (56 atoms, 8 k-points, spin-polarised): 51 to 58 s each on 4 vCPUs (AMD EPYC), summing to 5.6 min.", "PBEsol+U search for the lowest filling of the orbitals (56 atoms, 8 k-points, spin-polarised, light settings): 3.5 min on 16 vCPUs (AMD EPYC).", "Together these used 3.7 vCPU-hours."]}}